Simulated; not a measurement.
{"property": "hyperfine couplings of a paramagnetic defect, as ESR and ENDOR would see them", "host": "α-quartz SiO₂", "formula": "SiO2", "defect": "a vacancy of Si next to an interstitial H", "symbol": "v_Si–H_i", "charge": -2, "spin_S": "1/2", "method": "Every coupling is calculated by DFT, and not measured, in the plane-wave PAW program VASP 6.6.1 (a patched build), with the tensors as in Szász, Hornos, Marsman and Gali (Phys. Rev. B 88, 075202). Each is under its method's name: the screened hybrid HSE06; DD-PBE0, an unscreened hybrid with a share of 1/ε∞ = 0.417 of exact exchange (with ε∞ from r²SCAN in our DFT code); the meta-GGA r²SCAN; or the GGA PBEsol. With less exact exchange a trapped carrier tends to spread further. The cell has 144 sites, on r²SCAN's lattice from our DFT code, with the Γ point alone, a cutoff of 400 eV and the PAW files H, O and Si_GW. The starting structure and the spin came from an earlier search over sites, shapes and spins, in r²SCAN and HSE06 in our DFT code. HSE06 relaxed it at that spin, aiming at forces under 0.05 eV/Å. Each method was then made self-consistent at that one structure and spin, from HSE06's orbitals. The contact term includes VASP's perturbative term for the core's polarisation at O, which VASP finds with a GGA's potential in every method. It leaves out the frozen core's polarisation at Si. The calculation is scalar-relativistic, with no spin–orbit coupling, and so has no g shift and no orbital term. It has no vibrations either. Nuclear spins, moments and abundances are from EasySpin's table, after Stone (IAEA INDC(NDS)-0658 and 0650).", "lab_check": "For nuclei other than transition-metal guests' own, the method passed its check against 73 measured couplings of 45 centres: HSE06's median error in a coupling's size was 7%, with 65 within 30%. DD-PBE0's was 7%, r²SCAN's 10% and PBEsol's 19%. HSE06's median error in 16 measured quadrupole couplings' sizes was 8%, and 58 of 71 centres had the point group of their source's model. Signs weren't checked, and many of the measured values were read from abstracts or from others' tables. Another 8 measured centres have no finished calculation.", "known_error": "In tests in HSE06 on a few centres, the largest coupling of the atom with the most spin changed by up to 7% in a cell twice as large (5 centres, in SiC, AlN, Si₃N₄ and HfO₂), by up to 3% with a higher cutoff and finer grids (9 centres), and by under 1% when relaxed further (10). In the first two of those tests, weaker couplings changed by up to 11% and 6%. All of those were at the Γ point. For five more centres in smaller cells of InGaZnO₄, In₂O₃ and ZnO, three of them at a mean-value point, the higher cutoff and finer grids changed none by over 4%. In narrower gaps the spin reaches further, and the errors are larger: for Se⁺ in Si, in PBEsol, 512 sites on a mesh changed the nearest Si's coupling by about 20%, and a weaker one by over a factor of two. Each PAW file was tested on a few small radicals or free ions, against all-electron X2C in PySCF in the same functional, with the coupling's operator by our own code. Each isotope below has VASP's error in a for the worst test with s-like spin, and for the worst with pure p or d spin, whose a comes from polarisation alone, where there was such a test. Those errors are percentages of the all-electron HSE06 value, and a positive one lies on the side away from zero. With p or d spin, much of r²SCAN's and PBEsol's difference from HSE06 in a is this error in the core's treatment, so b and the atoms' spins compare the functionals more fairly. The field gradients weren't tested in that way. Quadrupole couplings of B, Zn, Ga, Ge and In may be somewhat off. Searching 61 defects again, with three times the random moves, found a lower state at 7 of their 183 stable charges (4%).", "definitions": "Couplings are for H = S·A·I, with the state's whole spin S, and include the sign of the isotope's magnetic moment. The isotropic part a is the contact term. The axial part b is half of the dipolar principal value of largest size, so an axial tensor has a + 2b along its axis and a − b across it. At g = 2, 28.0 MHz splits a line by 1 mT. Vzz is the electric field gradient's principal value of largest size, and η is |Vxx − Vyy|/|Vzz|. In the methods other than HSE06, b and Vzz are from the principal values whose axes lie nearest to HSE06's. An atom's spin is the net spin, in electrons, of all the space that is nearer to it than to any other atom, so a vacancy's is shared among its neighbours. The parts by angular momentum are those within its PAW sphere, which misses much of a diffuse orbital and can take in some of a neighbour's. Places are in Å from the defect's middle. They and the axes are in the Cartesian frame of the primitive cell below. A small v is a vacancy.", "structure_in_HSE06": {"in_words": "One O lies between the sites, with 2 Si at 1.60 to 1.81 Å. One H lies between the sites, with 1 O at 1.07 Å. A 2-fold site of O is empty, 1.04 Å from the O and 2.28 Å from the H. A 4-fold site of Si is empty, 1.73 Å from the O and 1.05 Å from the H. The two empty sites are 1.61 Å apart. Those two atoms are 2.70 Å apart. A host's atom between the sites, with an empty site beside it, has sometimes just swung aside, with its bonds whole.", "atoms_as_element_x_y_z_spin": ["O -1.08 0.59 0.24 0.03", "H 1.19 -0.84 0.00 0.00", "O 1.75 -0.35 0.77 0.00", "Si -1.36 1.25 -1.19 0.00", "O 0.55 -1.44 -1.10 0.02", "Si -1.95 -0.47 1.43 -0.01", "O -0.80 -1.64 1.31 0.88", "O -0.17 1.90 -2.17 0.00"]}, "spin_on_all_atoms_by_element": {"HSE06": {"H": 0.0, "O": 1.0, "Si": -0.01}, "DD-PBE0": {"H": 0.0, "O": 1.0, "Si": -0.01}, "r²SCAN": {"H": 0.0, "O": 1.0, "Si": -0.01}, "PBEsol": {"H": 0.0, "O": 1.0, "Si": 0.0}}, "isotopes": {"¹⁷O": {"I": "5/2", "γ/2π_MHz/T": -5.774, "Q_barn": -0.0256, "natural_abundance_percent": 0.038, "tests_on_radicals": {"with s-like spin": {"all_electron_a_in_HSE06_MHz": -275, "VASP's_error_percent": {"HSE06": 3, "r²SCAN": 15, "PBEsol": 6}}, "with pure p spin": {"all_electron_a_in_HSE06_MHz": -58.8, "VASP's_error_percent": {"HSE06": 5, "r²SCAN": 69, "PBEsol": 19}}, "VASP's_error_in_b_in_HSE06_percent": 2}}, "¹H": {"I": "1/2", "γ/2π_MHz/T": 42.577, "natural_abundance_percent": 99.9885, "tests_on_radicals": {"with s-like spin": {"all_electron_a_in_HSE06_MHz": 1440, "VASP's_error_percent": {"HSE06": 0, "r²SCAN": 1, "PBEsol": 0}}}}, "²⁹Si": {"I": "1/2", "γ/2π_MHz/T": -8.465, "natural_abundance_percent": 4.6832, "tests_on_radicals": {"with s-like spin": {"all_electron_a_in_HSE06_MHz": -416, "VASP's_error_percent": {"HSE06": 1, "r²SCAN": -5, "PBEsol": 2}}, "with pure p spin": {"all_electron_a_in_HSE06_MHz": -145, "VASP's_error_percent": {"HSE06": 3, "r²SCAN": -15, "PBEsol": 8}}, "VASP's_error_in_b_in_HSE06_percent": -1}}}, "about_the_shells": "No symmetry was imposed on the runs. The approximate point group has those of the crystal's operations that keep the nearby atoms within 0.07 Å (0.2 Å in a flexible network, if its bonds match), and the main spins and their couplings within 15%, in HSE06 or on a mesh if one was run. Spins and tensors are averaged over it, since the supercell and its k-point often have less symmetry than the defect. Where they split like nuclei by more than that, the group found is too low. A shell is the nuclei of one element that lie about as far from the defect's middle and whose principal values match within about 5% of the largest, by symmetry or by chance. Its values are their mean, and its place, neighbours and axis are those of one of them. Only the defect's own atoms, those with the most spin and the most strongly coupled are given, and none that lies nearly as close to the defect's image in the next cell. The values are for one frozen structure, whose spin can be gathered on fewer atoms than ESR finds. A real centre that hops or tunnels between like distortions shows their average, and one on another of the host's sites may differ.", "approximate_point_group": "C1", "shells": [{"nucleus": "¹⁷O", "count": 1, "role": "the defect's own", "place_Å": "-1.08 0.59 0.24", "from_the_nearest_atom_with_the_most_spin_Å": 2.49, "neighbours": "2 Si at 1.60 to 1.81 Å", "spin_on_each_atom": {"HSE06": 0.028, "DD-PBE0": 0.022, "r²SCAN": 0.034, "PBEsol": 0.046}, "spin_in_its_sphere_in_HSE06": {"s": 0.002, "p": 0.024}, "isotropic_a_MHz": {"HSE06": -18.4, "DD-PBE0": -18.5, "r²SCAN": -20.2, "PBEsol": -16.9}, "core's_part_of_a_in_HSE06_MHz": 3.69, "axial_b_MHz": {"HSE06": -5.23, "DD-PBE0": -4.36, "r²SCAN": -6.25, "PBEsol": -7.69}, "principal_values_in_HSE06_MHz": [-28.9, -13.2, -13.1], "axis_of_b_in_HSE06": "-0.35 0.92 -0.17", "quadrupole_coupling_eQVzz/h_MHz": {"HSE06": -6.56, "DD-PBE0": -6.7, "r²SCAN": -6.31, "PBEsol": -6.04}, "η_in_HSE06": 0.19}, {"nucleus": "¹H", "count": 1, "role": "the defect's own", "place_Å": "1.19 -0.84 0.00", "from_the_nearest_atom_with_the_most_spin_Å": 2.52, "neighbours": "1 O at 1.07 Å", "spin_on_each_atom": {"HSE06": 0.002, "DD-PBE0": 0.003, "r²SCAN": 0.002, "PBEsol": 0.002}, "isotropic_a_MHz": {"HSE06": 0.21, "DD-PBE0": 0.18, "r²SCAN": 0.29, "PBEsol": 0.04}, "axial_b_MHz": {"HSE06": 4.79, "DD-PBE0": 5.05, "r²SCAN": 4.51, "PBEsol": 3.91}, "principal_values_in_HSE06_MHz": [9.79, -5.53, -3.63], "axis_of_b_in_HSE06": "0.82 0.29 -0.49"}, {"nucleus": "¹⁷O", "count": 1, "role": "the one with the most spin in HSE06", "place_Å": "-0.80 -1.64 1.31", "neighbours": "1 Si at 1.64 Å", "spin_on_each_atom": {"HSE06": 0.883, "DD-PBE0": 0.915, "r²SCAN": 0.853, "PBEsol": 0.775}, "spin_in_its_sphere_in_HSE06": {"s": 0.012, "p": 0.72}, "isotropic_a_MHz": {"HSE06": -45.5, "DD-PBE0": -58.2, "r²SCAN": -98.2, "PBEsol": -25.7}, "core's_part_of_a_in_HSE06_MHz": 115, "axial_b_MHz": {"HSE06": -135, "DD-PBE0": -139, "r²SCAN": -132, "PBEsol": -118}, "principal_values_in_HSE06_MHz": [-316, 91.4, 88.4], "axis_of_b_in_HSE06": "-0.55 -0.50 0.66", "quadrupole_coupling_eQVzz/h_MHz": {"HSE06": -13.5, "DD-PBE0": -14.1, "r²SCAN": -12.9, "PBEsol": -11.2}, "η_in_HSE06": 0.46}, {"nucleus": "¹⁷O", "count": 1, "place_Å": "-2.76 -1.78 2.49", "from_the_nearest_atom_with_the_most_spin_Å": 2.3, "neighbours": "2 Si at 1.58 to 1.87 Å", "spin_on_each_atom": {"HSE06": 0.07, "DD-PBE0": 0.056, "r²SCAN": 0.083, "PBEsol": 0.109}, "spin_in_its_sphere_in_HSE06": {"s": 0.008, "p": 0.059}, "isotropic_a_MHz": {"HSE06": -61.7, "DD-PBE0": -60.7, "r²SCAN": -66.9, "PBEsol": -60.0}, "core's_part_of_a_in_HSE06_MHz": 8.94, "axial_b_MHz": {"HSE06": -12.2, "DD-PBE0": -9.93, "r²SCAN": -14.1, "PBEsol": -17.3}, "principal_values_in_HSE06_MHz": [-86.1, -49.6, -49.5], "axis_of_b_in_HSE06": "0.92 -0.20 -0.35", "quadrupole_coupling_eQVzz/h_MHz": {"HSE06": -5.75, "DD-PBE0": -5.88, "r²SCAN": -5.42, "PBEsol": -5.24}, "η_in_HSE06": 0.19}, {"nucleus": "²⁹Si", "count": 1, "place_Å": "-1.95 -0.47 1.43", "from_the_nearest_atom_with_the_most_spin_Å": 1.64, "neighbours": "5 O at 1.63 to 1.87 Å", "spin_on_each_atom": {"HSE06": -0.012, "DD-PBE0": -0.013, "r²SCAN": -0.014, "PBEsol": -0.011}, "spin_in_its_sphere_in_HSE06": {"s": -0.006, "p": -0.01}, "isotropic_a_MHz": {"HSE06": 48.5, "DD-PBE0": 51.6, "r²SCAN": 48.8, "PBEsol": 46.8}, "axial_b_MHz": {"HSE06": -1.11, "DD-PBE0": -0.99, "r²SCAN": -0.97, "PBEsol": -1.14}, "principal_values_in_HSE06_MHz": [50.2, 48.9, 46.2], "axis_of_b_in_HSE06": "-0.57 0.81 -0.14"}, {"nucleus": "²⁹Si", "count": 1, "place_Å": "-3.56 -2.55 3.61", "from_the_nearest_atom_with_the_most_spin_Å": 3.71, "neighbours": "4 O at 1.58 to 1.64 Å", "spin_on_each_atom": {"HSE06": 0.006, "DD-PBE0": 0.004, "r²SCAN": 0.007, "PBEsol": 0.009}, "spin_in_its_sphere_in_HSE06": {"s": 0.002, "p": 0.003, "d": 0.002}, "isotropic_a_MHz": {"HSE06": -13.6, "DD-PBE0": -11.7, "r²SCAN": -14.7, "PBEsol": -16.0}, "axial_b_MHz": {"HSE06": -1.6, "DD-PBE0": -1.38, "r²SCAN": -1.78, "PBEsol": -2.0}, "principal_values_in_HSE06_MHz": [-16.8, -12.2, -11.8], "axis_of_b_in_HSE06": "0.15 0.70 -0.70"}, {"nucleus": "¹⁷O", "count": 1, "place_Å": "0.55 -1.44 -1.10", "from_the_nearest_atom_with_the_most_spin_Å": 2.77, "neighbours": "1 H at 1.40 Å and 1 Si at 1.55 Å", "spin_on_each_atom": {"HSE06": 0.017, "DD-PBE0": 0.011, "r²SCAN": 0.025, "PBEsol": 0.048}, "spin_in_its_sphere_in_HSE06": {"s": 0.001, "p": 0.015}, "isotropic_a_MHz": {"HSE06": -6.08, "DD-PBE0": -5.97, "r²SCAN": -7.93, "PBEsol": -6.11}, "core's_part_of_a_in_HSE06_MHz": 2.34, "axial_b_MHz": {"HSE06": -3.26, "DD-PBE0": -2.4, "r²SCAN": -4.6, "PBEsol": -7.66}, "principal_values_in_HSE06_MHz": [-12.6, -2.86, -2.79], "axis_of_b_in_HSE06": "-0.50 -0.23 0.83", "quadrupole_coupling_eQVzz/h_MHz": {"HSE06": -2.85, "DD-PBE0": -2.93, "r²SCAN": -2.62, "PBEsol": -2.43}, "η_in_HSE06": 0.6}, {"nucleus": "²⁹Si", "count": 1, "place_Å": "-1.36 1.25 -1.19", "from_the_nearest_atom_with_the_most_spin_Å": 3.86, "neighbours": "4 O at 1.60 to 1.68 Å", "spin_on_each_atom": {"HSE06": 0.001, "DD-PBE0": 0.001, "r²SCAN": 0.002, "PBEsol": 0.002}, "spin_in_its_sphere_in_HSE06": {"p": 0.001, "d": 0.001}, "isotropic_a_MHz": {"HSE06": -2.11, "DD-PBE0": -1.94, "r²SCAN": -2.02, "PBEsol": -1.66}, "axial_b_MHz": {"HSE06": -0.58, "DD-PBE0": -0.52, "r²SCAN": -0.63, "PBEsol": -0.7}, "principal_values_in_HSE06_MHz": [-3.26, -1.67, -1.38], "axis_of_b_in_HSE06": "0.10 -0.27 0.96"}], "agreement_between_methods": {"about": "Each is against HSE06. The overlap is 1 − Σ|s − s′|/Σ(|s| + |s′|) over all atoms, and is 1 where their spins are the same. The counts and the mean are over the shells above that have a principal value of 5 MHz or more in HSE06, and the mean is of the changes' sizes, in the principal value whose axis lies nearest to that of HSE06's largest.", "DD-PBE0": {"overlap_of_the_atoms'_spins": 0.97, "shells_with_the_same_sign_of_a": "7 of 7", "same_strongest_shell": true, "mean_change_in_the_largest_principal_value_percent": 8}, "r²SCAN": {"overlap_of_the_atoms'_spins": 0.97, "shells_with_the_same_sign_of_a": "7 of 7", "same_strongest_shell": true, "mean_change_in_the_largest_principal_value_percent": 13}, "PBEsol": {"overlap_of_the_atoms'_spins": 0.9, "shells_with_the_same_sign_of_a": "7 of 7", "same_strongest_shell": true, "mean_change_in_the_largest_principal_value_percent": 21}}, "host_crystal": {"space_group": "P3_221", "primitive_cell_Å": ["4.9192 0.0000 0.0000", "-2.4596 4.2602 0.0000", "0.0000 0.0000 5.4160"], "supercell_matrix": [[-2, 1, 0], [-2, -3, 0], [2, 1, 2]], "nearest_image_Å": 13}, "run_times": ["a rough start in PBEsol or PBEsol+U, an HSE06 relaxation, and the couplings in HSE06 and then in the three other methods, in VASP (144 atoms): 5,337 s on 16 vCPUs (AMD EPYC)."]}